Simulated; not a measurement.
{"formula": "CaY4S7", "space_group": "Cm", "property": "phonon spectrum", "method": {"name": "harmonic phonons by finite displacements in r²SCAN", "program": "The DFT code for the forces and phonopy 4.13 for the interpolation, with our own scripts for the force constants and sums", "known_error": "In our tests of r²SCAN on insulators without moments, the highest optical frequency at Γ, without any longitudinal shift, was typically 1.3% from the measured one (91 crystals) and the entropy at 298 K 1.2% (62), with nine in ten within about 6 and 4%, but one soft polar mode was 30% too low."}, "notes": ["The force constants are from frozen waves at 6 distinct wavevectors, on a superlattice that is at least 7 Å across.", "The LO–TO splitting is from Born charges and ε∞ found by perturbation theory with r²SCAN.", "The optical frequencies at Γ are without the shift of the longitudinal modes.", "On a superlattice under 10 Å across the displacements may be off by 5% or more, since it has few of the long waves on which they rest.", "The sums over the modes are given whether or not the crystal survives to each temperature, and leave out anharmonicity and thermal expansion.", "An instability between the calculated wavevectors could be missed, as could a weak one to a uniform strain.", "The Debye temperature is that of a Debye spectrum with the same mean frequency, and can lie far from the usual one, which rests on the sound waves.", "The dispersion's lines are in the reciprocal axes of the conventional cell, and run from Γ up to the wave that doubles the primitive cell. A point with * is interpolated, which is least sure for the lowest branches, and can make a real mode imaginary. At ζ = 0 the longitudinal modes have their shift for that direction. On a superlattice under 10 Å across, a low mode with * can be off by half or more, as one was in our test of HfVGe.", "Wavevectors q are in the reciprocal axes of the conventional cell.", "The remaining notes are on the crystal's structure and ground state.", "The gap in r²SCAN is typically 20 to 30% too narrow, by our tests."], "values": {"has_imaginary_modes": false, "highest_frequency_cm-1": 363, "optical_frequencies_at_gamma_cm-1": [39, 57, 80, 93, 98, 113, 127, 132, 134, 140, 160, 166, 190, 194, 199, 200, 210, 211, 217, 219, 220, 231, 236, 240, 256, 260, 270, 276, 295, 308, 311, 326, 333], "highest_longitudinal_frequency_at_gamma_cm-1": 363, "frequencies_at_zone_boundary_cm-1": {"q = (1, 0, 0)": [27, 68, 71, 77, 79, 80, 83, 88, 96, 109, 121, 138, 146, 156, 163, 181, 196, 199, 203, 208, 212, 215, 219, 223, 230, 235, 250, 256, 259, 278, 295, 301, 321, 329, 331, 353], "q = (0, 0, 1/2)": [33, 35, 38, 47, 73, 81, 88, 90, 102, 114, 134, 144, 149, 160, 174, 188, 194, 196, 200, 210, 211, 216, 220, 223, 236, 242, 256, 261, 266, 271, 276, 304, 313, 326, 339, 343], "q = (1/2, 1/2, 1/2)": [36, 87, 93, 100, 103, 111, 117, 123, 124, 134, 157, 160, 168, 176, 178, 187, 194, 205, 217, 222, 225, 234, 241, 249, 253, 256, 261, 263, 267, 272, 274, 280, 291, 295, 316, 331], "q = (1/2, 1/2, 0)": [38, 92, 94, 99, 105, 110, 118, 122, 124, 130, 160, 161, 168, 174, 177, 182, 197, 207, 218, 222, 228, 236, 239, 249, 250, 254, 259, 265, 267, 271, 276, 279, 291, 302, 313, 330], "q = (1, 0, 1/2)": [39, 71, 72, 74, 77, 79, 82, 83, 88, 100, 122, 136, 158, 162, 170, 184, 196, 196, 198, 207, 210, 214, 217, 219, 231, 242, 244, 259, 271, 276, 278, 307, 315, 329, 342, 350]}, "dispersion_cm-1": {"(ζ, 0, 0)": {"ζ = 0": [0, 0, 0, 49, 57, 80, 93, 100, 114, 127, 133, 134, 141, 162, 166, 191, 194, 199, 200, 211, 211, 219, 220, 230, 236, 237, 250, 259, 270, 276, 292, 304, 311, 319, 330, 358], "ζ = 1/2*": [39, 45, 61, 68, 72, 78, 79, 90, 91, 116, 129, 130, 150, 162, 175, 179, 195, 199, 208, 209, 212, 213, 220, 221, 234, 239, 249, 256, 265, 277, 294, 301, 316, 325, 332, 356], "ζ = 1": [27, 68, 71, 77, 79, 80, 83, 88, 96, 109, 121, 138, 146, 156, 163, 181, 196, 199, 203, 208, 212, 215, 219, 223, 230, 235, 250, 256, 259, 278, 295, 301, 321, 329, 331, 353]}, "(0, ζ, 0)": {"ζ = 0": [0, 0, 0, 39, 57, 80, 93, 98, 113, 127, 132, 135, 140, 160, 166, 190, 195, 199, 205, 211, 217, 219, 220, 231, 236, 240, 256, 260, 262, 270, 295, 308, 311, 327, 333, 352], "ζ = 1/2*": [35, 92, 94, 102, 106, 111, 114, 123, 124, 134, 157, 160, 161, 170, 176, 191, 202, 205, 218, 224, 227, 237, 241, 246, 249, 253, 257, 262, 270, 273, 274, 279, 291, 302, 314, 330], "ζ = 1": [27, 68, 71, 77, 79, 80, 83, 88, 96, 109, 121, 138, 146, 156, 163, 181, 196, 199, 203, 208, 212, 215, 219, 223, 230, 235, 250, 256, 259, 278, 295, 301, 321, 329, 331, 353]}, "(0, 0, ζ)": {"ζ = 0": [0, 0, 0, 55, 57, 80, 93, 99, 115, 127, 132, 134, 142, 166, 175, 191, 194, 200, 200, 211, 211, 217, 219, 220, 236, 238, 256, 260, 268, 273, 276, 306, 310, 326, 333, 348], "ζ = 1/4*": [18, 22, 41, 50, 53, 84, 92, 93, 115, 119, 130, 134, 150, 167, 172, 188, 194, 200, 200, 210, 211, 215, 220, 223, 236, 240, 255, 261, 267, 272, 276, 305, 312, 326, 335, 347], "ζ = 1/2": [33, 35, 38, 47, 73, 81, 88, 90, 102, 114, 134, 144, 149, 160, 174, 188, 194, 196, 200, 210, 211, 216, 220, 223, 236, 242, 256, 261, 266, 271, 276, 304, 313, 326, 339, 343]}}, "density_of_states": {"bin_width_cm-1": 20, "percent_of_modes": [0, 2, 2, 3, 8, 7, 7, 6, 7, 6, 9, 10, 9, 8, 6, 5, 4, 1, 0]}, "mean_frequency_cm-1": 195, "mean_frequency_by_element_cm-1": {"Ca": 196, "Y": 141, "S": 226}, "debye_temperature_of_the_mean_frequency_K": 374, "widest_gap_cm-1": 0, "zero_point_energy_meV_per_atom": 36.3, "vibrational_free_energy_meV_per_atom": {"50 K": 36, "100 K": 33, "200 K": 17, "298 K": -10, "600 K": -133, "1000 K": -356}, "vibrational_entropy_J_per_K_mol_atoms": {"50 K": 2.7, "100 K": 9.2, "200 K": 21.5, "298 K": 30.2, "600 K": 46.9, "1000 K": 59.5}, "isochoric_heat_capacity_J_per_K_mol_atoms": {"50 K": 5.5, "100 K": 13.7, "200 K": 20.9, "298 K": 22.9, "600 K": 24.4, "1000 K": 24.8}, "isochoric_specific_heat_at_298_K_J_per_g_K": 0.444, "mean_on_site_force_constant_N_per_m": {"Ca": 100, "Y": 128, "S": 106}, "rms_displacement_along_one_axis_at_298_K_Å": {"Ca": 0.09, "Y": 0.096, "S": 0.105}, "rms_displacement_along_one_axis_at_0_K_Å": {"Ca": 0.05, "Y": 0.042, "S": 0.054}, "rms_displacement_by_axis_at_298_K_Å": {"Ca": {"a": 0.088, "b": 0.087, "c": 0.093}, "Y": {"a": 0.095, "b": 0.079, "c": 0.105}, "S": {"a": 0.1, "b": 0.09, "c": 0.115}}}, "structure": {"cell": {"a": 12.869, "b": 3.837, "c": 11.657, "beta": 104.87}, "sites": [["Ca", "2a", 0, 0, 0], ["Y", "2a", 0.1199, 0, 0.4189], ["Y", "2a", 0.2278, 0, 0.8439], ["Y", "2a", 0.4252, 0, 0.6193], ["Y", "2a", 0.8138, 0, 0.2283], ["S", "2a", 0.0755, 0, 0.632], ["S", "2a", 0.1613, 0, 0.2073], ["S", "2a", 0.3682, 0, 0.0683], ["S", "2a", 0.4616, 0, 0.3711], ["S", "2a", 0.6067, 0, 0.9023], ["S", "2a", 0.7786, 0, 0.4724], ["S", "2a", 0.8505, 0, 0.7697]], "relaxed_in": "r²SCAN", "starting_structure": "a calculated one from the Alexandria database"}, "ground_state": {"method": "r²SCAN", "program": "dft", "energy_above_hull_meV_per_atom": 27, "magnetic_order": "none"}, "notes_on_the_results": {"notes": ["The zone's boundary is listed only where a wave doubles the cell. The softest mode there has 57% of its kinetic energy on Y and 43% on S. S moves furthest.", "The spectrum has no gap wider than 6 cm⁻¹."]}, "run_times": {"this_property": ["r²SCAN single point (12 atoms, 120 k-points): 23 s on 4 vCPUs (AMD EPYC).", "r²SCAN single point, 192 runs: from 7 s (12 atoms, 120 k-points) to 28 s (24 atoms, 60 k-points) on 16 vCPUs, summing to 54 min.", "r²SCAN DFPT permittivity and Born charges with their ground state (12 atoms, 80 k-points, further k-points of its own for the field's response): 29 s on 16 vCPUs (AMD EPYC).", "phonopy, phonon spectrum and thermal properties from given force constants (12 atoms): 3 s on 4 vCPUs (AMD EPYC).", "phonopy, phonon density of states from given force constants (12 atoms): 2 s on 4 vCPUs (AMD EPYC).", "phonopy, phonon dispersion from given force constants (12 atoms): 2 s on 4 vCPUs (AMD EPYC).", "Together these used 14 vCPU-hours."]}}